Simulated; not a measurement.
{"formula": "Ta3Pd2Pt2", "space_group": "Cmmm", "property": "electric field gradients and quadrupole couplings", "method": {"name": "r²SCAN", "program": "our DFT code", "known_error": "These runs use's own PAW data, which differ from the ground state's."}, "notes": ["The gradients are for atoms at rest. Vzz is the tensor's principal value of largest size. A coupling is the size of eQVzz/h, for the isotope's tabulated quadrupole moment Q (Stone, IAEA, INDC(NDS)-0833, 2021). A site's number counts its element's sites in the structure's order.", "Spin–orbit coupling is left out, which can move the gradients at and beside Ta and Pt. In our tests it moved some heavy elements' by next to nothing, and Bi's in Bi₂Se₃ by over half.", "We haven't compared a gradient at Pt with measurement, so the known error doesn't cover it."], "caution": "Some of these results are doubtful; see the notes after them.", "values": {"sites": {"Ta1": {"Vzz_1e21_V_per_m2": 4.14, "asymmetry": 0.7, "isotope": "181Ta", "quadrupole_coupling_size_MHz": 317, "highest_NQR_line_MHz": 64.4}, "Ta2": {"Vzz_1e21_V_per_m2": -1.53, "asymmetry": 0.61, "isotope": "181Ta", "quadrupole_coupling_size_MHz": 117, "highest_NQR_line_MHz": 24.2}, "Pd": {"Vzz_1e21_V_per_m2": -5.1, "asymmetry": 0.02, "isotope": "105Pd", "quadrupole_coupling_size_MHz": 81.4, "highest_NQR_line_MHz": 24.4}, "Pt": {"Vzz_1e21_V_per_m2": 7.37, "asymmetry": 0.9, "Vzz_axis": "along c (towards a neighbouring Pt)"}}}, "structure": {"cell": {"a": 4.127, "b": 19.531, "c": 2.777}, "sites": [["Ta", "2a", 0, 0, 0], ["Ta", "4i", 0, 0.1482, 0], ["Pd", "4j", 0, 0.2903, 0.5], ["Pt", "4j", 0, 0.4287, 0.5]], "relaxed_in": "r²SCAN", "starting_structure": "a calculated one from the Alexandria database"}, "ground_state": {"method": "r²SCAN", "program": "our DFT code", "energy_above_hull_meV_per_atom": 99, "magnetic_order": "none"}, "notes_on_the_results": {"notes": ["By Löwdin's projections in our DFT code, Pt's d orbitals hold 8.82 electrons, and dxy + dx²−y² − (dxz + dyz)/2 − dz² is −0.01, with z along the axis of Vzz. These counts move charge from anions to cations, so they compare only between sites with like neighbours, and to about 0.03 electron. A positive imbalance makes Vzz more positive, but uneven p orbitals, which aren't counted, often outweigh it.", "The gradient at Pd and Pt is what is left of large parts that cancel. In our repeats of gradients over 0.3 × 10²¹ V/m² that passed our other checks, our DFT code's and VASP's sizes differed by over a quarter at 3 of 36 sites of Pd.", "At Ta1, Ta2 and Pd, a coarser mesh of k-points may change the gradient by up to a quarter, or by 0.04 × 10²¹ V/m² where it is small.", "Where the asymmetry is near 1, Vzz's sign and axis say little."]}, "run_times": {"this_property": ["Our DFT code, r²SCAN single point with electric field gradients (7 atoms, 3,600 k-points): 2.1 min on 4 vCPUs (Intel Xeon).", "Our DFT code, r²SCAN single point with electric field gradients on a coarser k-mesh as a check (7 atoms, 1,664 k-points): 94 s on 4 vCPUs (Intel Xeon).", "Our DFT code, r²SCAN single point (7 atoms, 832 k-points): 33 s on 4 vCPUs (Intel Xeon).", "Together these used 17 vCPU-minutes."]}}